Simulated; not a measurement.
{"formula": "Ag2PdF8", "space_group": "C2/m", "property": "Bader charges", "method": {"name": "r²SCAN, with Bader's analysis of the density", "program": "our DFT code", "known_error": "In our tests on over 100 crystals, our DFT code's and VASP's mean charges of an element differed by 0.01 e in the median, and by about 0.3 e at most, in perchlorates, where our DFT code's match a calculation with all the electrons."}, "notes": ["Sites are numbered by element in the order of the structure's list, and are given only where an element's atoms differ by 0.05 e or more.", "A Bader charge is not an oxidation state: in a salt it's usually smaller, and in an alloy it also counts how the atoms share the space.", "Our own script averages the atoms' charges, and gives any maximum of the density on a bond between two like atoms of a non-metal or metalloid to those atoms.", "The remaining notes are on the crystal's structure and ground state.", "r²SCAN can choose the wrong magnetic order, or give one to a crystal that really has none."], "caution": "The crystal's structure or ground state is in some doubt; see the notes after the results.", "structure": {"cell": {"a": 9.01, "b": 7.105, "c": 4.659, "beta": 96.83}, "sites": [["Ag", "4i", 0.3582, 0, 0.7309], ["Pd", "2a", 0, 0, 0], ["F", "4i", 0.1259, 0, 0.6941], ["F", "4i", 0.4159, 0, 0.2476], ["F", "8j", 0.1302, 0.1877, 0.1932]], "relaxed_in": "r²SCAN", "starting_structure": "a calculated one from the Alexandria database"}, "values": {"mean_charges_e": {"Ag": 1.33, "Pd": 1.89, "F": -0.57}, "charges_of_unlike_sites_e": {"F1": -0.54, "F2": -0.6, "F3": -0.57}, "mean_basin_volumes_Å3": {"Ag": 15.2, "Pd": 10.5, "F": 13.4}}, "ground_state": {"method": "r²SCAN", "program": "our DFT code", "energy_above_hull_meV_per_atom": 37, "magnetic_order": "antiferromagnetic"}, "notes_on_the_results": {"notes": ["The remaining notes are on the crystal's structure and ground state.", "Without a U, the gap in r²SCAN of a compound with moments on an open d shell can be several times too narrow."]}, "run_times": {"this_property": ["Our DFT code, r²SCAN single point with Bader charges (22 atoms, 144 k-points, spin-polarised): 53 s on 16 vCPUs (AMD EPYC)."]}}